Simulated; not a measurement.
{"formula": "Sr3Mn2O6", "space_group": "R-3c", "property": "refractive index and optical absorption", "method": {"name": "r²SCAN+U by independent particles, moved to HSE06's gap, without excitons, local fields, phonons or spin–orbit coupling", "program": "dft", "known_error": "We have no test on magnets, and in our tests on 54 other crystals with direct gaps over 1.2 eV, it missed the refractive index measured below the gap by 3% on average."}, "notes": ["In a magnet one shift for all transitions is crude, and those within an ion's own shell, which colour many such crystals, are missing.", "The onsets share the error of HSE06's gap. In our tests on 44 magnetic insulators of 3d metals, HSE06 missed the measured gap, mostly an edge of absorption, by 0.7 eV on average, and was usually too wide.", "Coordinates of k are in the reciprocal axes of the conventional cell.", "The remaining notes are on the crystal's structure and ground state.", "In our tests on oxides, the gap in r²SCAN with a U missed measured ones by 0.5 eV on average, and was about as often too wide as too narrow.", "r²SCAN+U can choose the wrong magnetic order, or give one to a crystal that really has none."], "caution": "The crystal's structure or ground state is in some doubt; see the notes after the results.", "structure": {"cell": {"a": 9.598, "c": 10.99}, "sites": [["Sr", "18e", 0.3626, 0, 0.25], ["Mn", "6a", 0, 0, 0.25], ["Mn", "6b", 0, 0, 0], ["O", "36f", 0.0198, 0.1696, 0.394]], "relaxed_in": "r²SCAN+U (U = 1.7 eV on Mn)", "starting_structure": "a guess, made by putting other elements into another crystal's structure, and relaxing or resizing it with learned potentials"}, "values": {"refractive_index_at_long_wavelengths": 2.06, "electronic_permittivity": 4.25, "refractive_index_at_589_nm": 2.14, "refractive_index_at_589_nm_by_polarisation": {"across c": 2.09, "along c": 2.23}, "birefringence_at_long_wavelengths": 0.11, "birefringence_at_589_nm": 0.145, "abbe_number": 17, "onset_of_direct_absorption_at_1_per_μm_eV": 3.31, "onset_above_band_gap_eV": 0.34, "onset_of_direct_absorption_at_10_per_μm_eV": 3.72, "direct_absorption_at_589_nm_per_μm": 0, "efficiency_of_an_ideal_solar_cell_0.5_μm_thick_by_direct_absorption_percent": 1.9}, "ground_state": {"method": "r²SCAN+U", "program": "dft", "energy_above_hull_meV_per_atom": 4, "magnetic_order": "ferrimagnetic", "kind_of_order_is_decided_in_this_method": false}, "notes_on_the_results": {"notes": ["Every transition is moved up by 0.96 eV, which makes the least direct gap 3.31 eV, as in HSE06. The band gap in HSE06 is 2.97 eV, and without a phonon or the flip of a spin nothing is absorbed between the two.", "The transition across r²SCAN+U's least direct gap, at the zone-boundary point k = (0.5, 0.5, 0), is weak: its Kane energy 2|p|²/m is 0.23 eV, as a mean over polarisations (0.00 across c and 0.69 along c). The first transition at that point whose mean Kane energy is 1 eV or more lies 1.38 eV higher.", "Some polarisation reaches 1 per μm at 3.31 eV, and at 3.64 eV all of them do, a spread of 0.33 eV. By axis, it is first reached at 3.64 eV across c and 3.31 eV along c.", "Up to 10 eV, the mean ε₂, smoothed by 0.1 eV, has 5 peaks, of which the lowest in energy and the most prominent are 1.2 at 3.8 eV, 4.2 at 4.6 eV, 5.1 at 6.7 eV and 4.2 at 9.4 eV.", "Sunlight (AM1.5G) offers 2.1 mA/cm² above the band gap of 2.97 eV, of which a film 500 nm thick on a mirror, with no reflection at its front, absorbs 0.8 by direct transitions. With only the radiative loss of a perfect absorber with that gap, a film's efficiency would be 1.9%.", "The remaining notes are on the crystal's structure and ground state.", "The magnetic order is undecided, since the lowest states are too close to rank with confidence."]}, "run_times": {"this_property": ["HSE06 single point with band energies (22 atoms, 32 k-points, bands at 2 k-points, spin-polarised): 70 s on 16 vCPUs (AMD EPYC).", "r²SCAN+U single point with independent-particle optics, 2 runs (22 atoms, 128 k-points, spin-polarised): 32 s (1 k-point for the optics, 82 empty bands) and 14 min (114 empty bands, k·p interpolation between the k-points) on 16 vCPUs (AMD EPYC).", "Together these used 4.3 vCPU-hours."]}}